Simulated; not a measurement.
{"formula": "NdTeCl", "space_group": "P4/nmm", "property": "orbital make-up of the electronic states", "method": {"name": "r²SCAN+rVV10, with Löwdin's projections of the states", "program": "our DFT code", "known_error": "In our tests on 61 crystals, our DFT code and VASP agreed within 0.05 eV on a centre and 1 point on a share nine times in ten, but another choice of orbitals often changes a share by 10 to 60% of itself, and typically moves a centre by 0.1 eV, or by 0.3 for an early metal's d and 0.7 for a metal's p."}, "notes": ["Our DFT code projects the states on free atoms' orbitals, made orthogonal by Löwdin's method, and our own script averages over energy, so counts and shares are approximate.", "A shell's centre is the mean energy of the middle 80% of its filled states, over all its element's atoms, and its marks are the means around their 10% and 90% points. Its count includes its share of the bonds, so a formally empty shell has one too.", "Energies are from the valence-band top, and states are counted down to −17 eV. A shell may have gaps between its marks, so its centre is a mean and needn't be a level. Weight in a distant band can pull a mark far out, and the centre too.", "The shares of the highest filled and the lowest empty state are means over any states that are degenerate with them. Those within 0.3 eV can differ, since a flatter band nearby can outweigh that state.", "The rest of the states lies in shells that aren't named, such as most elements' outer s, or in no orbital, as between the atoms. Most metals' empty p shells aren't projected on, so their neighbours' counts and shares take in part of that weight.", "The d shell of Nd is wide enough to take in part of the neighbours' states, so its weight in the filled states can be too high.", "These states are calculated without spin–orbit coupling, which would split Te 5p.", "The remaining notes are on the crystal's structure and ground state.", "Nd is calculated as trivalent, with its 4f electrons held in the core, so their moment and levels are left out. Its PAW file is pslibrary's, regenerated with an added f projector that was set by agreement with VASP.", "With spin–orbit coupling a gap in r²SCAN+rVV10 is usually too narrow, so it needn't be nearer the real one than the gap without.", "The ground state's values with spin–orbit coupling are our DFT code's without it, plus the changes that VASP finds in r²SCAN, since our DFT code can't add it with our PAW files that hold 4f electrons in the core."], "caution": "The crystal's structure or ground state is in some doubt; see the notes after the results.", "structure": {"origin_choice": 2, "cell": {"a": 4.453, "c": 8.188}, "sites": [["Nd", "2c", 0.25, 0.25, 0.2393], ["Te", "2c", 0.25, 0.25, 0.6357], ["Cl", "2a", 0.75, 0.25, 0]], "relaxed_in": "r²SCAN+rVV10", "starting_structure": "a calculated one from the Materials Project"}, "values": {"filled_shells": {"Nd 5d": {"electrons_per_atom": 1.8, "centre_eV": null, "lower_mark_eV": null, "upper_mark_eV": -1.0}, "Te 5s": {"electrons_per_atom": 1.7, "centre_eV": -10.35, "lower_mark_eV": -10.8, "upper_mark_eV": -9.7}, "Te 5p": {"electrons_per_atom": 4.6, "centre_eV": -1.85, "lower_mark_eV": -3.4, "upper_mark_eV": -0.7}, "Cl 3p": {"electrons_per_atom": 5.4, "centre_eV": -4.6, "lower_mark_eV": -5.8, "upper_mark_eV": -2.8}}, "shares_within_0.3_eV_of_the_valence_band_top_percent": {"Te 5p": 83, "Nd 5d": 7, "Cl 3p": 5, "the rest": 4}, "shares_within_0.3_eV_of_the_conduction_band_bottom_percent": {"Nd 5d": 88, "Te 5p": 2, "the rest": 9}, "shares_of_the_highest_filled_state_percent": {"Te 5p": 93, "Cl 3p": 3, "Nd 5d": 2, "the rest": 3}, "shares_of_the_lowest_empty_state_percent": {"Nd 5d": 90, "the rest": 10}}, "ground_state": {"method": "r²SCAN+rVV10", "program": "our DFT code", "energy_above_hull_meV_per_atom": 0, "magnetic_order_without_4f_moments": "none"}, "notes_on_the_results": {"notes": ["Part of Nd 5d lies far down, among the s bands, which pull its lower mark down to −10.7 eV, and can pull its centre too, which comes out at −3.45 eV, so neither is given as a value.", "The remaining notes are on the crystal's structure and ground state.", "The ground state's band edges weren't searched for again with spin–orbit coupling, so its gap with that may be too wide.", "At its size, the gap in r²SCAN+rVV10 is typically 20 to 40% too narrow, by our tests, and can be under half the real one."]}, "run_times": {"this_property": ["Our DFT code, r²SCAN+rVV10 single point with density of states (6 atoms, 196 k-points, 1,183-point k-mesh for the density of states): 11 s on 16 vCPUs (AMD EPYC)."]}}